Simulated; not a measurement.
{"formula": "CsK3Te2", "space_group": "Pmc2_1", "property": "orbital make-up of the electronic states", "method": {"name": "r²SCAN+rVV10, with Löwdin's projections of the states", "program": "our DFT code", "known_error": "In our tests on 61 crystals, our DFT code and VASP agreed within 0.05 eV on a centre and 1 point on a share nine times in ten, but another choice of orbitals often changes a share by 10 to 60% of itself, and typically moves a centre by 0.1 eV, or by 0.3 for an early metal's d and 0.7 for a metal's p."}, "notes": ["Our DFT code projects the states on free atoms' orbitals, made orthogonal by Löwdin's method, and our own script averages over energy, so counts and shares are approximate.", "A shell's centre is the mean energy of the middle 80% of its filled states, over all its element's atoms, and its marks are the means around their 10% and 90% points. Its count includes its share of the bonds, so a formally empty shell has one too.", "Energies are from the valence-band top, and states are counted down to −17 eV. A shell may have gaps between its marks, so its centre is a mean and needn't be a level. Weight in a distant band can pull a mark far out, and the centre too.", "The shares of the highest filled and the lowest empty state are means over any states that are degenerate with them. Those within 0.3 eV can differ, since a flatter band nearby can outweigh that state.", "The empty d shell of Cs isn't projected on, so the other atoms' shares take in part of that weight.", "These states are calculated without spin–orbit coupling, which would split Cs 5p and Te 5p.", "The remaining notes are on the crystal's structure and ground state.", "The gap in r²SCAN+rVV10 is typically 20 to 30% too narrow, by our tests.", "With spin–orbit coupling a gap in r²SCAN+rVV10 is usually too narrow, so it needn't be nearer the real one than the gap without."], "caution": "Some of these results are doubtful; see the notes after them.", "structure": {"cell": {"a": 5.512, "b": 10.391, "c": 8.907}, "sites": [["Cs", "2a", 0, 0.0597, 0], ["K", "2a", 0, 0.3273, 0.3728], ["K", "2b", 0.5, 0.177, 0.676], ["K", "2b", 0.5, 0.4312, 0.0451], ["Te", "2a", 0, 0.3628, 0.7607], ["Te", "2b", 0.5, 0.1491, 0.2829]], "relaxed_in": "r²SCAN+rVV10", "starting_structure": "a calculated one from the Alexandria database"}, "values": {"filled_shells": {"Cs 5p": {"electrons_per_atom": 6.0, "centre_eV": -8.37, "lower_mark_eV": -8.9, "upper_mark_eV": -8.1}, "K 3p": {"electrons_per_atom": 6.0, "centre_eV": -13.71, "lower_mark_eV": -14.0, "upper_mark_eV": -13.4}, "Te 5s": {"electrons_per_atom": 1.8, "centre_eV": -8.9, "lower_mark_eV": -9.2, "upper_mark_eV": -8.2}, "Te 5p": {"electrons_per_atom": 5.4, "centre_eV": -0.4, "lower_mark_eV": -0.9, "upper_mark_eV": -0.1}}, "shares_within_0.3_eV_of_the_valence_band_top_percent": {"Te 5p": 95, "the rest": 5}, "shares_within_0.3_eV_of_the_conduction_band_bottom_percent": {"Te 5s": 20, "Te 5p": 5, "the rest": 75}, "shares_of_the_highest_filled_state_percent": {"Te 5p": 97, "the rest": 3}, "shares_of_the_lowest_empty_state_percent": {"Te 5s": 22, "the rest": 77}}, "ground_state": {"method": "r²SCAN+rVV10", "program": "our DFT code", "energy_above_hull_meV_per_atom": 8, "magnetic_order": "none"}, "notes_on_the_results": {"notes": ["The highest energy at which Cs 5p holds most of the states is −7.97 eV, and the next band begins 6.85 eV above that. The highest energy at which K 3p holds most of the states is −13.37 eV, and the next band begins 4.10 eV above that.", "The rest of the states lies in shells that aren't named, such as most elements' outer s, or in no orbital, as between the atoms. At the conduction-band bottom it is so large that the named shells are a poor description. Most metals' empty p shells aren't projected on, so their neighbours' counts and shares take in part of that weight."]}, "run_times": {"this_property": ["Our DFT code, r²SCAN+rVV10 single point with density of states (12 atoms, 45 k-points, 420-point k-mesh for the density of states): 1.8 min on 16 vCPUs (Intel Xeon)."]}}